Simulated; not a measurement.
{"formula": "Rb5YO4", "space_group": "Pmmn", "property": "orbital make-up of the electronic states", "method": {"name": "r²SCAN+rVV10, with Löwdin's projections of the states", "program": "our DFT code", "known_error": "In our tests on 61 crystals, our DFT code and VASP agreed within 0.05 eV on a centre and 1 point on a share nine times in ten, but another choice of orbitals often changes a share by 10 to 60% of itself, and typically moves a centre by 0.1 eV, or by 0.3 for an early metal's d and 0.7 for a metal's p."}, "notes": ["Our DFT code projects the states on free atoms' orbitals, made orthogonal by Löwdin's method, and our own script averages over energy, so counts and shares are approximate.", "A shell's centre is the mean energy of the middle 80% of its filled states, over all its element's atoms, and its marks are the means around their 10% and 90% points. Its count includes its share of the bonds, so a formally empty shell has one too.", "What a shell has below the lowest energy that is counted, as in the 2s bands of N, O and F, is left out, so its count can be short.", "Energies are from the valence-band top, and states are counted down to −12 eV, or −17 for Rb 4p. A shell may have gaps between its marks, so its centre is a mean and needn't be a level. Weight in a distant band can pull a mark far out, and the centre too.", "The shares of the highest filled and the lowest empty state are means over any states that are degenerate with them. Those within 0.3 eV can differ, since a flatter band nearby can outweigh that state.", "The d shell of Y is wide enough to take in part of the neighbours' states, so its weight in the filled states can be too high.", "These states are calculated without spin–orbit coupling, which would split Rb 4p.", "The remaining notes are on the crystal's structure and ground state.", "The gap in r²SCAN+rVV10 is typically 20 to 30% too narrow, by our tests."], "caution": "Some of these results are doubtful; see the notes after them.", "structure": {"origin_choice": 2, "cell": {"a": 8.426, "b": 8.926, "c": 6.54}, "sites": [["Rb", "2a", 0.25, 0.25, 0.1642], ["Rb", "8g", 0.0152, 0.5609, 0.26], ["Y", "2b", 0.25, 0.75, 0.7847], ["O", "4e", 0.25, 0.5448, 0.9618], ["O", "4f", 0.5317, 0.25, 0.3876]], "relaxed_in": "r²SCAN+rVV10", "starting_structure": "a calculated one from the Alexandria database"}, "values": {"filled_shells": {"Rb 4p": {"electrons_per_atom": 6.0, "centre_eV": -10.5, "lower_mark_eV": -11.1, "upper_mark_eV": -10.0}, "Y 4d": {"electrons_per_atom": 1.5, "centre_eV": -0.96, "lower_mark_eV": -2.5, "upper_mark_eV": -0.8}, "O 2p": {"electrons_per_atom": 5.2, "centre_eV": -0.61, "lower_mark_eV": -1.1, "upper_mark_eV": -0.2}}, "shares_within_0.3_eV_of_the_valence_band_top_percent": {"O 2p": 94, "the rest": 6}, "shares_within_0.3_eV_of_the_conduction_band_bottom_percent": {"O 2p": 3, "Y 4d": 1, "the rest": 96}, "shares_of_the_highest_filled_state_percent": {"O 2p": 93, "the rest": 7}, "shares_of_the_lowest_empty_state_percent": {"O 2p": 1, "Y 4d": 1, "the rest": 98}}, "ground_state": {"method": "r²SCAN+rVV10", "program": "our DFT code", "energy_above_hull_meV_per_atom": 28, "magnetic_order": "none"}, "notes_on_the_results": {"notes": ["The highest energy at which Rb 4p holds most of the states is −9.86 eV, and the next band begins 8.55 eV above that.", "The rest of the states lies in shells that aren't named, such as most elements' outer s, or in no orbital, as between the atoms. At the conduction-band bottom it is so large that the named shells are a poor description. Most metals' empty p shells aren't projected on, so their neighbours' counts and shares take in part of that weight."]}, "run_times": {"this_property": ["Our DFT code, r²SCAN+rVV10 single point with density of states (20 atoms, 36 k-points, 441-point k-mesh for the density of states): 86 s on 16 vCPUs (Intel Xeon)."]}}